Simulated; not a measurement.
{"formula": "Si", "space_group": "Fd-3m", "property": "orbital make-up of the electronic states", "method": {"name": "r²SCAN, with Löwdin's projections of the states", "program": "our DFT code", "known_error": "In our tests on 61 crystals, our DFT code and VASP agreed within 0.05 eV on a centre and 1 point on a share nine times in ten, but another choice of orbitals often changes a share by 10 to 60% of itself, and typically moves a centre by 0.1 eV, or by 0.3 for an early metal's d and 0.7 for a metal's p."}, "notes": ["Our DFT code projects the states on free atoms' orbitals, made orthogonal by Löwdin's method, and our own script averages over energy, so counts and shares are approximate.", "A shell's centre is the mean energy of the middle 80% of its filled states, over all its element's atoms, and its marks are the means around their 10% and 90% points. Its count includes its share of the bonds, so a formally empty shell has one too.", "Energies are from the valence-band top, and states are counted down to −17 eV. A shell may have gaps between its marks, so its centre is a mean and needn't be a level. Weight in a distant band can pull a mark far out, and the centre too.", "The shares of the highest filled and the lowest empty state are means over any states that are degenerate with them. Those within 0.3 eV can differ, since a flatter band nearby can outweigh that state.", "The rest of the states lies in shells that aren't named, such as most elements' outer s, or in no orbital, as between the atoms.", "The remaining notes are on the crystal's structure and ground state.", "A crystal with this formula and space group has been made, but this one began from another, predicted structure, and needn't have the same arrangement of atoms.", "The gap in r²SCAN is typically 20 to 30% too narrow, by our tests."], "structure": {"origin_choice": 2, "cell": {"a": 14.684}, "sites": [["Si", "8a", 0.125, 0.125, 0.125], ["Si", "32e", 0.217, 0.217, 0.217], ["Si", "96g", 0.0675, 0.0675, 0.3705]], "relaxed_in": "r²SCAN", "starting_structure": "a calculated one from the Open Quantum Materials Database"}, "values": {"filled_shells": {"Si 3p": {"electrons_per_atom": 2.8, "centre_eV": -2.7, "lower_mark_eV": -7.6, "upper_mark_eV": -0.4}}, "shares_within_0.3_eV_of_the_valence_band_top_percent": {"Si 3p": 98, "the rest": 2}, "shares_within_0.3_eV_of_the_conduction_band_bottom_percent": {"Si 3p": 81, "the rest": 19}, "shares_of_the_highest_filled_state_percent": {"Si 3p": 99, "the rest": 1}, "shares_of_the_lowest_empty_state_percent": {"Si 3p": 90, "the rest": 10}}, "ground_state": {"method": "r²SCAN", "program": "our DFT code", "energy_above_hull_meV_per_atom": 82, "magnetic_order": "none"}, "notes_on_the_results": {"notes": ["The remaining notes are on the crystal's structure and ground state.", "Another structure of this formula, a measured one (COD 4104917) in space group Fd-3m too but with its atoms arranged differently, lies 82 meV per atom below the crystal."]}, "run_times": {"this_property": ["Our DFT code, r²SCAN single point with density of states (34 atoms, 3×3×3 k-mesh, 7×7×7 k-mesh for the density of states): 18 s on 16 vCPUs (AMD EPYC)."]}}